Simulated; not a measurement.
{"formula": "Rb3CdH5", "space_group": "I4/mcm", "property": "relaxed structure and formation energy", "method": {"name": "r²SCAN", "program": "dft", "known_error": "On compounds other than oxides and halides in our tests, it missed measured formation enthalpies by 0.06 eV per atom and volumes by 1.6% on average. Its competing phases and elements may have used any of our builds. Put on one zero, their energies agreed within 0.13 meV per atom in nine of ten, but about one magnetic run in fifty ended in another state."}, "notes": ["A learned potential took the relaxation's first steps, and DFT finished it. No distortion of lower symmetry was looked for, except any that an order of spins or orbitals brings, so the crystal may be unstable against one.", "The hull is built from a list of measured and predicted phases of these elements, in the same method. Most of those were relaxed by a learned potential and then loosely by DFT, which in a few left the potential's cell as it was.", "The formation energy leaves out zero-point energy, which matters with so much hydrogen.", "A label such as Rb1 counts that element's sites, in the structure's order.", "The formation energy is relative to bcc Rb, hcp Cd and H₂ molecules.", "Our list of phases has no other structure of this formula, so none was compared.", "The gap in r²SCAN is typically 20 to 30% too narrow, by our tests."], "structure": {"cell": {"a": 7.958, "c": 12.14}, "sites": [["Rb", "4a", 0, 0, 0.25], ["Rb", "8h", 0.1797, 0.6797, 0], ["Cd", "4b", 0, 0.5, 0.25], ["H", "4c", 0, 0, 0], ["H", "16l", 0.1295, 0.6295, 0.3409]], "relaxed_in": "r²SCAN", "before_relaxation": {"source": "a calculated one from the Alexandria database", "space_group": "I4/mcm", "cell": {"a": 7.975, "c": 12.171}, "sites": [["Rb", "4a", 0, 0, 0.25], ["Rb", "8h", 0.181, 0.681, 0], ["Cd", "4b", 0, 0.5, 0.25], ["H", "4c", 0, 0, 0], ["H", "16l", 0.1303, 0.6303, 0.3414]]}}, "values": {"formation_energy_eV_per_atom": -0.248, "energy_above_hull_meV_per_atom": 0, "cohesive_energy_eV_per_atom": 1.91, "band_gap_eV": 3.58, "gap_is_direct": false, "least_direct_gap_eV": 3.66, "density_g_per_cm3": 3.23, "volume_Å3_per_atom": 21.36, "magnetic_order": "none", "dimensions_of_bonding": 3, "is_polar": false, "nearest_neighbours_Å": {"Cd–H": 1.83, "Rb–H": 2.89}, "neighbours": {"Rb1": "10 H (2 at 3.04 and 8 at 3.31 Å)", "Rb2": "8 H (2 at 2.89, 2 at 2.92 and 4 at 3.15 Å)", "Cd": "4 H at 1.83 Å [CdH₄ tetrahedron]", "H1": "6 Rb (4 at 2.92 and 2 at 3.04 Å)", "H2": "1 Cd at 1.83 Å and 5 Rb (1 at 2.89, 2 at 3.15 and 2 at 3.31 Å)"}, "shortest_distances_of_other_pairs_Å": {"Rb–Cd": 3.65}, "lowest_mixture_of_other_formulas": [{"formula": "Rb2CdH4", "space_group": "Pnma", "share_of_atoms": 0.778, "formation_energy_eV_per_atom": -0.239, "structure_is_by_analogy": true}, {"formula": "RbH", "space_group": "Fm-3m", "share_of_atoms": 0.222, "formation_energy_eV_per_atom": -0.257, "structure_is_from": "the Materials Project"}], "energy_above_that_mixture_meV_per_atom": -5}, "notes_on_the_results": {"notes": ["The relaxed crystal is itself among the listed phases, one built by analogy with a form of Rb₃ZnH₅.", "No moments survive from a start with parallel spins.", "The band gap is indirect, from Γ to a point near k = (0.25, 0, 0). At their nearest, the two edges' k-points lie 0.20 Å⁻¹ apart. The least direct gap lies at a point near k = (0.17, 0, 0). Here k is in the reciprocal axes of the conventional cell."]}, "run_times": {"relaxation_and_ground_state": ["The learned potential PET-MAD, first guess at the structure, which DFT may not use (18 atoms): 12 s on 4 vCPUs (Intel Xeon).", "r²SCAN single point, 2 runs (18 atoms): 13 s (3×3×3 k-mesh, spin-polarised) and 15 s (5×5×5 k-mesh) on 4 vCPUs.", "r²SCAN relaxation (18 atoms, 3×3×3 k-mesh, 5 steps): 14 s on 4 vCPUs (AMD EPYC).", "r²SCAN single point with band energies, 2 runs (18 atoms, 3×3×3 k-mesh): 10 s (bands at 10 k-points) and 17 s (bands at 22 k-points) on 4 vCPUs (Intel Xeon).", "Together these used 5.4 vCPU-minutes."]}}